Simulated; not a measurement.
{"formula": "BaAg2MnBr8", "space_group": "P-1", "property": "refractive index and optical absorption", "method": {"name": "r²SCAN+U+rVV10 by independent particles, moved to HSE06's gap, without excitons, local fields, phonons or spin–orbit coupling", "program": "dft", "known_error": "We have no test on magnets, and in our tests on 54 other crystals with direct gaps over 1.2 eV, it missed the refractive index measured below the gap by 3% on average."}, "notes": ["HSE06 can hold up moments and open a false gap in a compound that is really a metal, as many with one d electron or a mixed valence are.", "The onsets share the error of HSE06's gap. We have no test on such magnets, and in our tests on 44 magnetic insulators of 3d metals HSE06 missed the measured gap by 0.7 eV on average.", "The remaining notes are on the crystal's structure and ground state.", "In our tests on five chlorides and bromides, the gap in r²SCAN with a U was up to 1.5 eV too narrow.", "r²SCAN+U+rVV10 can choose the wrong magnetic order, or give one to a crystal that really has none."], "caution": "Some of these results are doubtful; see the notes after them.", "structure": {"cell": {"a": 6.278, "b": 6.798, "c": 8.986, "alpha": 90.13, "beta": 96.72, "gamma": 109.45}, "sites": [["Ag", "2i", -0.0312, 0.5034, 0.2757], ["Ba", "1a", 0, 0, 0], ["Mn", "1b", 0, 0, 0.5], ["Br", "2i", 0.2607, 0.7681, 0.4754], ["Br", "2i", 0.2337, 0.2737, 0.3062], ["Br", "2i", 0.2698, 0.2458, 0.7312], ["Br", "2i", 0.2945, 0.7011, 0.9599]], "relaxed_in": "r²SCAN+U+rVV10 (U = 1.7 eV on Mn)", "starting_structure": "a calculated one from the Alexandria database"}, "values": {"refractive_index_at_long_wavelengths": 2.79, "electronic_permittivity": 7.79, "refractive_index_at_589_nm": 1.84, "refractive_index_at_589_nm_by_polarisation": {"at 34° from a": 1.19, "at 46° from c": 1.63, "at 35° from b": 2.66}, "birefringence_at_long_wavelengths": 1.555, "birefringence_at_589_nm": 1.471, "abbe_number": null, "onset_of_direct_absorption_at_1_per_μm_eV": 1.04, "onset_above_band_gap_eV": 0.07, "onset_of_direct_absorption_at_10_per_μm_eV": 1.07, "direct_absorption_at_589_nm_per_μm": 22, "efficiency_of_an_ideal_solar_cell_0.5_μm_thick_by_direct_absorption_percent": 28.7}, "ground_state": {"method": "r²SCAN+U+rVV10", "program": "dft", "energy_above_hull_meV_per_atom": 63, "magnetic_order": "antiferromagnetic"}, "notes_on_the_results": {"notes": ["Every transition is moved up by 0.74 eV, which makes the least direct gap 1.04 eV, as in HSE06. The band gap in HSE06 is 0.97 eV, and without phonons nothing is absorbed between the two.", "The transition across r²SCAN+U+rVV10's least direct gap is weak: its Kane energy 2|p|²/m is 0.04 eV, as a mean over polarisations. No transition at that point up to 3.0 eV higher has a mean Kane energy of 1 eV. But absorption is strong just above that gap, so the transition across the least direct gap doesn't describe the edge.", "Some polarisation reaches 1 per μm at 1.04 eV, and at 1.19 eV all of them do, a spread of 0.15 eV. The first polarisation lies at 38° from a and the last at 31° from c, 87° apart.", "Up to 8 eV, the mean ε₂, smoothed by 0.1 eV, has peaks of 13 at 1.3 eV, 3.6 at 2.1 eV and 1.6 at 3.4 eV.", "Light of 589 nm lies above the direct gap, so the index there is the real part of a complex one, which we haven't tested and which can change fast with the wavelength. The mean index doesn't rise from 656 nm to 486, where it is 2.02 and 1.42, so it has no Abbe number.", "Sunlight (AM1.5G) offers 50.1 mA/cm² above the band gap of 0.97 eV, of which a film 500 nm thick on a mirror, with no reflection at its front, absorbs 46.1 by direct transitions. With only the radiative loss of a perfect absorber with that gap, a film's efficiency would be 28.7%. That is as uncertain as the absorption near the edge.", "The shift exceeds the gap that it corrects, so the strength of the absorption near the edge is uncertain. Where that absorption is strong, the index is uncertain too, even at long wavelengths. In a magnet one shift for all transitions is crude, and those within an ion's own shell, which colour many such crystals, are missing. Local fields would lower the index and the absorption most for light polarised perpendicular to its layers. In our tests on four layered semiconductors, that index less the one within the layers was 0.2 to 0.6 too high, so a large birefringence may be half the real one, and a small one many times too small or of the wrong sign.", "The remaining notes are on the crystal's structure and ground state.", "The crystal's relaxation moved far from the starting structure."]}, "run_times": {"this_property": ["HSE06 single point with band energies, 2 runs (24 atoms, 12 k-points, bands at 10 k-points, spin-polarised): 75 to 86 s each on 32 vCPUs (Intel Xeon).", "PBEsol+U single point, 2 runs (24 atoms, 4 k-points, spin-polarised): 21 s each on 4 vCPUs (Intel Xeon).", "PBEsol+U search for the lowest filling of the orbitals (24 atoms, 4 k-points, spin-polarised, light settings): 33 s on 4 vCPUs (Intel Xeon).", "r²SCAN+U+rVV10 single point with independent-particle optics (24 atoms, 144 k-points, 265 bands, k·p interpolation between the k-points, spin-polarised): 7.8 min on 16 vCPUs (Intel Xeon).", "r²SCAN+U+rVV10 single point with independent-particle optics (24 atoms, 144 k-points, 1 k-point for the optics, 51 empty bands, spin-polarised): 3.9 min on 16 vCPUs (Intel Xeon).", "Together these used 4.6 vCPU-hours."]}}